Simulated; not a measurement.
{"formula": "Sr2ZnSn2OS6", "space_group": "P-42_1m", "property": "relaxed structure and ground state", "method": {"name": "MS2", "program": "VASP 6.6.1", "in_general": "The crystal is relaxed with density functional theory in VASP, a plane-wave PAW code, using MS2, a meta-GGA functional, with spin. DFT starts from a learned potential's guess (PET-MAD or PET-OMat) where that lies near the starting structure, and from the starting structure too where the guess goes far. A few collinear magnetic orders are tried wherever a moment survives, and the relaxation keeps the starting symmetry unless such an order lowers it. All this is at 0 K, for perfectly ordered crystals, without zero-point energy, spin–orbit coupling, a Hubbard U or long-range dispersion forces. VASP gives the energies, forces and stresses, and our own optimiser moves the atoms and the cell, with the stress corrected for the finite cutoff. In our tests, runs on one structure settled in states up to 0.17 eV per atom apart, and volumes were up to 8% too small."}, "values": {"volume_Å3_per_atom": 24.84, "density_g_per_cm3": 3.82, "formation_energy_eV_per_atom": -1.311, "band_gap_eV": 2.44, "least_direct_gap_eV": 2.46, "magnetic_order": "none"}, "structure": {"cell": {"a": 9.685, "c": 6.357}, "sites": [["Sr", "4e", 0.157, 0.657, 0.491], ["Zn", "2a", 0, 0, 0], ["Sn", "4e", 0.3671, 0.8671, 0.9315], ["O", "2c", 0, 0.5, 0.212], ["S", "4e", 0.3664, 0.8664, 0.2992], ["S", "8f", 0.0632, 0.1634, 0.2492]], "relaxed_in": "MS2", "starting_structure": "a measured one from the Crystallography Open Database", "before_relaxation": {"space_group": "P-42_1m", "cell": {"a": 9.664, "c": 6.33}, "sites": [["Sr", "4e", 0.1571, 0.6571, 0.4916], ["Zn", "2a", 0, 0, 0], ["Sn", "4e", 0.3664, 0.8664, 0.9294], ["O", "2c", 0, 0.5, 0.2106], ["S", "4e", 0.366, 0.866, 0.296], ["S", "8f", 0.0637, 0.1642, 0.2521]]}}, "measured": ["The calculation began from the structure of COD 1566786 (Cheng et al., Chemical Science, 2022, doi:10.1039/D2SC00099G)."], "notes_on_the_results": {"notes": ["Relaxed Sr₂ZnSn₂OS₆: space group P-42_1m, 24 atoms in the primitive cell, 24.84 Å³ per atom, 3.82 g/cm³", "Neighbours: Sr has 1 O at 2.79 Å and 7 S (3 at 3.12, 2 at 3.15 and 2 at 3.17 Å). Zn has 4 S at 2.32 Å [ZnS₄ tetrahedron, angles 94 to 118°]. Sn has 1 O at 2.04 Å and 3 S (1 at 2.34 and 2 at 2.38 Å) [SnOS₃ tetrahedron, angles 97 to 119°]. O has 2 Sn at 2.04 Å (127° apart) and 2 Sr at 2.79 Å. S1 has 1 Sn at 2.34 Å and 3 Sr at 3.12 Å. S2 has 1 Zn at 2.32 Å, 1 Sn at 2.38 Å (Zn–S–Sn 108°) and 2 Sr at 3.15 and 3.17 Å. The shortest Sn–Sn distance is 3.64 Å, Zn–Sn 3.81 Å and Sr–Sn 3.89 Å.", "Formation energy: −1.311 eV per atom, from fcc Sr (space group Fm-3m), hcp Zn (space group P6_3/mmc), white Sn (space group I4_1/amd; MS2 puts this form 43 meV per atom lower than grey Sn), O₂ molecules and orthorhombic S₈ (space group Fddd).", "Magnetism: no moments survive from a start with parallel spins.", "Band gap (MS2): 2.44 eV, indirect, from M to Γ. The least direct gap is 2.46 eV, at Γ."]}, "run_times": {"this_calculation": ["The learned potential PET-MAD, first guess at the structure, which DFT may not use (24 atoms): 14 s on 4 vCPUs (AMD EPYC).", "VASP, MS2 single point (24 atoms, 8 k-points, spin-polarised, light settings): 11 min on 4 vCPUs (AMD EPYC).", "VASP, MS2 single point (24 atoms, 45 k-points): 6.8 min on 16 vCPUs (AMD EPYC).", "The learned potential PET-OMat, finite-difference Hessian to precondition DFT's relaxation (24 atoms): 13 s on 4 vCPUs (AMD EPYC).", "VASP, MS2 relaxation (24 atoms, 8 k-points, 3 steps): 11 min on 16 vCPUs (AMD EPYC).", "VASP, MS2 single point with band energies (24 atoms, 16 k-points, bands at 50 k-points): 24 min on 16 vCPUs (AMD EPYC).", "Together these used 12 vCPU-hours."]}}